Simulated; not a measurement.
{"formula": "Pd8Sn2Bi", "space_group": "C2/m", "property": "optical response and colour of a metal", "method": {"name": "r²SCAN", "program": "dft", "known_error": "In our tests on 21 metals, its reflectance near 633 nm missed the measured one by 4 percentage points in the median, but by 19 to 28 in copper, TiN and AuAl₂, and in an earlier test by 38 in VN."}, "notes": ["The spectrum is that of independent particles, without local fields or spin–orbit coupling. The free electrons' damping isn't calculated, but taken as 0.1 eV. The transitions between bands are smeared by 0.1 eV, and their lifetimes, which would smooth peaks and dips, are left out.", "A reflectance is a flat surface's at normal incidence, and the colour is that of its mirror reflection in daylight. They and ε are means over polarisations. The film is free-standing and has that mean ε, and the sunlight is AM1.5G. The sphere is far smaller than the wavelength, and a value for a range is a mean over photon energy.", "The lowest plasmon is taken as the first energy at which ε₁ rises through zero with an ε₂ under 2, or under 5 if that zero is sharp."], "values": {"unscreened_plasma_energy_of_free_electrons_eV": 5.03, "least_unscreened_plasma_energy_over_polarisations_eV": 4.59, "polarisation_of_plasmon_and_onset": "in the direction in which the crystal conducts best", "lowest_plasmon_eV": null, "interband_onset_eV": null, "reflectance_percent": {"450 nm": 52, "550 nm": 53, "633 nm": 57, "650 nm": 58}, "permittivity_at_633_nm": {"ε1": -4.9, "ε2": 15}, "interband_ε2": {"0.5 eV": 74, "0.75 eV": 39, "1 eV": 31, "1.25 eV": 22, "1.5 eV": 18, "2 eV": 14, "3 eV": 10, "5 eV": 6.6}, "plasmonic_quality_−ε1/ε2_at_633_nm": 0.33, "colour_CIELAB": {"L*": 78, "a*": 1, "b*": 2, "C*": 2}, "sunlight_absorbed_by_an_opaque_piece_percent": 36, "daylight_through_a_10_nm_film_percent": 30, "width_of_hyperbolic_range_eV": 0.0, "absorption_of_a_small_sphere_in_water_um2_per_um3": {"400 to 700 nm": 20, "700 to 1350 nm": 5.6}, "mean_interband_ε2_from_800_to_2500_nm": 33}, "structure": {"cell": {"a": 14.806, "b": 4.097, "c": 6.474, "beta": 107.85}, "sites": [["Pd", "4i", 0.0925, 0, 0.4666], ["Pd", "4i", 0.1751, 0, 0.9288], ["Pd", "4i", 0.3352, 0, 0.7608], ["Pd", "4i", 0.4669, 0, 0.2676], ["Sn", "4i", 0.296, 0, 0.3298], ["Bi", "2a", 0, 0, 0]], "relaxed_in": "r²SCAN", "starting_structure": "a calculated one from the Alexandria database"}, "ground_state": {"method": "r²SCAN", "program": "dft", "energy_above_hull_meV_per_atom": 50, "magnetic_order": "none"}, "notes_on_the_results": {"notes": ["The free electrons' plasma energy is 5.03 eV (5.3 nearly perpendicular to the ab plane, 5.1 along b and 4.6 at 6° from a). The plasmon is given for light polarised in the direction in which the crystal conducts best. That polarisation's ε₁ first rises through zero at 7.77 eV, but with an ε₂ of 3.9 that is too damped to count as a plasmon. With such a loss a zero counts only if its width is under a fifth of its energy, and this one's width is more than that energy. That polarisation has no plasmon up to 24 eV.", "For light polarised in the direction in which the crystal conducts best, the ε₂ of the transitions between bands is already over 1 at 0.3 eV, the lowest energy that is looked at, so no onset is given.", "At 633 nm, depending on the polarisation, the reflectance runs from 55 to 60%, a contrast of 5 points.", "The absorption of a small sphere of it in water has no strong, clear peak between 0.5 and 5 eV, but rises to 65 μm² per μm³ by 5 eV. The sphere's plasmon needs ε₁ near −3.5 and a small ε₂.", "From 7.09 eV to 8 eV, the highest that is looked at, ε₁ is negative for one polarisation and positive for another, and that is the widest of several such stretches. But to count as hyperbolic it has to be larger in size than ε₂ in both, and no such range is 0.05 eV wide. Within that stretch it comes nearest at 7.32 eV, where ε is −0.28 + 4.1i at 16° from c and 0.19 + 4.1i at 34° from a."]}, "run_times": {"this_property": ["r²SCAN single point with independent-particle optics (11 atoms, 405 k-points, 191 bands, k·p interpolation between the k-points): 3.1 min on 16 vCPUs (Intel Xeon)."]}}